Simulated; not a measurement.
{"formula": "CsMnF4", "space_group": "P4/n", "property": "orbital make-up of the electronic states", "method": {"name": "r²SCAN+U (U = 1.7 eV on Mn), with Löwdin's projections of the states", "program": "our DFT code", "known_error": "In our tests on eleven compounds of Cr to Ni, VASP's U, which acts on other orbitals than our DFT code's, gave the d states 1 to 9 points more of the valence edge, in one made the lowest empty state another band's, and moved the d states' centre up by up to 0.4 eV and the anion's p down by up to 0.6 in the five where those were compared, while another choice of orbitals often changes a share by 10 to 60% of itself."}, "notes": ["Our DFT code projects the states on free atoms' orbitals, made orthogonal by Löwdin's method, and our own script averages over energy, so counts and shares are approximate.", "A shell's centre is the mean energy of the middle 80% of its filled states, over all its element's atoms, and its marks are the means around their 10% and 90% points. Its count includes its share of the bonds, so a formally empty shell has one too.", "What a shell has below the lowest energy that is counted, as in the 2s bands of N, O and F, is left out, so its count can be short.", "Energies are from the valence-band top, and states are counted down to −12 eV, or −17 for Cs 5p. A shell may have gaps between its marks, so its centre is a mean and needn't be a level. Weight in a distant band can pull a mark far out, and the centre too.", "The U lowers the filled states of the shell that it acts on and raises the empty ones, so these figures depend on its size.", "The shares of the highest filled and the lowest empty state are means over any states that are degenerate with them. Those within 0.3 eV can differ, since a flatter band nearby can outweigh that state.", "The rest of the states lies in shells that aren't named, such as most elements' outer s, or in no orbital, as between the atoms. Most metals' empty p shells aren't projected on, so their neighbours' counts and shares take in part of that weight.", "The empty d shell of Cs isn't projected on, so the other atoms' shares take in part of that weight.", "These states are calculated without spin–orbit coupling, which would split Cs 5p.", "The remaining notes are on the crystal's structure and ground state.", "In our tests on five chlorides and bromides, the gap in r²SCAN with a U was up to 1.5 eV too narrow. We have tested no fluoride, whose gap may be several eV too narrow.", "r²SCAN+U can choose the wrong magnetic order, or give one to a crystal that really has none."], "caution": "The crystal's structure or ground state is in some doubt; see the notes after the results.", "structure": {"origin_choice": 2, "cell": {"a": 7.973, "c": 6.333}, "sites": [["Cs", "2a", 0.25, 0.75, 0], ["Cs", "2c", 0.25, 0.25, 0.0574], ["Mn", "4e", 0, 0, 0.5], ["F", "8g", 0.0033, 0.7324, 0.5517], ["F", "8g", 0.0253, 0.4653, 0.784]], "relaxed_in": "r²SCAN+U (U = 1.7 eV on Mn)", "starting_structure": "a calculated one from the Materials Project"}, "values": {"filled_shells": {"Cs 5p": {"electrons_per_atom": 6.0, "centre_eV": -6.33, "lower_mark_eV": -6.9, "upper_mark_eV": -4.9}, "Mn 3d": {"electrons_per_atom": 4.8, "centre_eV": -3.59, "lower_mark_eV": -5.9, "upper_mark_eV": -1.2}, "F 2p": {"electrons_per_atom": 5.7, "centre_eV": -3.6, "lower_mark_eV": -5.6, "upper_mark_eV": -2.2}}, "shares_within_0.3_eV_of_the_valence_band_top_percent": {"Mn 3d": 56, "F 2p": 39, "the rest": 5}, "shares_within_0.3_eV_of_the_conduction_band_bottom_percent": {"Mn 3d": 62, "F 2p": 33, "the rest": 4}, "shares_of_the_highest_filled_state_percent": {"Mn 3d": 56, "F 2p": 37, "the rest": 7}, "shares_of_the_lowest_empty_state_percent": {"Mn 3d": 64, "F 2p": 31, "the rest": 5}, "other_spins_edge_below_the_valence_band_top_eV": 2.3, "other_spins_edge_above_the_conduction_band_bottom_eV": 1.77, "top_and_bottom_have_opposite_spins": false}, "ground_state": {"method": "r²SCAN+U", "program": "our DFT code", "energy_above_hull_meV_per_atom": 0, "magnetic_order": "ferromagnetic", "kind_of_order_is_decided_in_this_method": false}, "notes_on_the_results": {"notes": ["The highest energy at which Cs 5p holds most of the states is −5.78 eV, with no empty range between that and the next filled states.", "The remaining notes are on the crystal's structure and ground state.", "The magnetic order is undecided, since the lowest states are too close to rank with confidence.", "The gap depends on the order: in r²SCAN+U and on the same k-points, another state, with opposed spins and no net moment, has a gap that is 0.09 eV wider.", "The electrons with a U may settle in several states, and this is the lowest that a search found in this cell."]}, "run_times": {"this_property": ["Our DFT code, r²SCAN+U single point with density of states (24 atoms, 4×4×4 k-mesh, 441-point k-mesh for the density of states, spin-polarised): 77 s on 16 vCPUs (AMD EPYC)."]}}